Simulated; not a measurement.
{"formula": "GdMgFe2O6", "space_group": "P1", "property": "relaxed structure and formation energy", "method": {"name": "r²SCAN+U (U = 2.5 eV on Fe)", "program": "dft", "known_error": "On oxides and halides with a U in our tests, it missed measured formation enthalpies by 0.03 eV per atom and volumes by 1% on average. Its competing phases and elements may have used any of our builds. Put on one zero, their energies agreed within 0.13 meV per atom in nine of ten, but about one magnetic run in fifty ended in another state."}, "notes": ["The hull is built from a list of measured and predicted phases of these elements, in the same method. Most of those were relaxed by a learned potential and then loosely by DFT, which in a few left the potential's cell as it was.", "The energies of the metals with a U, and of O₂, F₂ and Cl₂, each have a shift that is fitted to measured formation enthalpies.", "A label such as Gd1 counts that element's sites, in the structure's order.", "Our list of phases has no other structure of this formula, so none was compared.", "In our tests on oxides, the gap in r²SCAN with a U missed measured ones by 0.5 eV on average, and was about as often too wide as too narrow.", "r²SCAN+U can choose the wrong magnetic order, or give one to a crystal that really has none."], "caution": "Some of these results are doubtful; see the notes after them.", "values": {"formation_energy_eV_per_atom": -2.359, "energy_above_hull_meV_per_atom": 92, "band_gap_eV": 0.36, "gap_is_direct": false, "least_direct_gap_eV": 0.39, "density_g_per_cm3": 6.08, "volume_Å3_per_atom": 10.63, "magnetic_order": "ferrimagnetic", "kind_of_order_is_decided_in_this_method": false, "net_moment_μB_per_formula_unit": 3.0, "dimensions_of_bonding": 3, "is_polar": true, "nearest_neighbours_Å": {"Fe–O": 1.86, "Mg–O": 2.09, "Gd–O": 2.26}, "neighbours": {"Gd1 and Gd2": "8 O at 2.26 to 2.65 Å [1 more O at 3.08 to 3.10 Å]", "Mg1": "8 O at 2.09 to 2.77 Å [1 more O at 3.21 Å]", "Mg2": "7 O at 2.09 to 2.54 Å [1 more O at 2.83 Å]", "Fe1 and Fe3": "6 O at 1.94 to 2.07 Å [FeO₆ octahedron, angles 85 to 95°]", "Fe2 and Fe4": "6 O at 1.86 to 2.21 Å [FeO₆ octahedron, uneven bonds, angles 84 to 95°]", "O1, O3, O6, O7 and O12": "2 Fe at 1.87 to 2.07 Å, 1 Mg at 2.09 to 2.32 Å and 1 Gd at 2.27 to 2.35 Å", "O2": "2 Fe at 1.94 and 1.95 Å (148° apart), 1 Gd at 2.26 Å and 2 Mg at 2.43 and 2.54 Å", "O4 and O10": "2 Fe (1 at 1.88 to 1.89 and 1 at 2.21 Å), 1 Mg at 2.21 to 2.25 Å and 2 Gd at 2.44 to 2.65 Å", "O5 and O11": "2 Fe at 2.00 to 2.05 Å, 1 Mg at 2.10 to 2.11 Å and 2 Gd at 2.50 to 2.59 Å", "O8 and O9": "2 Fe at 1.86 to 2.00 Å (145 to 147° apart), 1 Gd at 2.26 to 2.31 Å and 2 Mg (1 at 2.33 to 2.36 and 1 at 2.64 to 2.77 Å)"}, "shortest_distances_of_other_pairs_Å": {"Mg–Fe": 2.97, "Gd–Fe": 3.04, "Gd–Mg": 3.63, "Fe–Fe": 3.67}, "lowest_mixture_of_other_formulas": [{"formula": "GdFeO3", "space_group": "Pnma", "share_of_atoms": 0.5, "formation_energy_eV_per_atom": -2.815, "structure_is_from": "the Materials Project"}, {"formula": "MgFe2O4", "space_group": "P4_122", "share_of_atoms": 0.35, "formation_energy_eV_per_atom": -2.111, "structure_is_from": "the Materials Project"}, {"formula": "MgO", "space_group": "Fm-3m", "share_of_atoms": 0.1, "formation_energy_eV_per_atom": -3.047, "structure_is_from": "the Materials Project"}, {"formula": "O2", "share_of_atoms": 0.05}], "energy_above_that_mixture_meV_per_atom": 92}, "structure": {"cell": {"a": 5.182, "b": 5.518, "c": 7.439, "alpha": 91.27, "beta": 90.02, "gamma": 90.13}, "sites": [["Gd", "1a", 0, 0, 0], ["Gd", "1a", 0.5005, 0.3586, 0.5042], ["Mg", "1a", 0.4602, 0.4975, 0.9951], ["Mg", "1a", 0.9596, 0.8587, 0.5161], ["Fe", "1a", 0.4823, 0.9237, 0.7492], ["Fe", "1a", 0.4866, 0.9157, 0.2543], ["Fe", "1a", 0.9824, 0.4352, 0.7547], ["Fe", "1a", 0.9864, 0.4427, 0.2498], ["O", "1a", 0.0805, 0.4762, 0.4917], ["O", "1a", 0.1795, 0.7304, 0.8034], ["O", "1a", 0.2019, 0.7272, 0.1869], ["O", "1a", 0.2799, 0.2537, 0.1905], ["O", "1a", 0.2997, 0.245, 0.8099], ["O", "1a", 0.3471, 0.9574, 0.4886], ["O", "1a", 0.5825, 0.8775, 0.0127], ["O", "1a", 0.6843, 0.6335, 0.6953], ["O", "1a", 0.7002, 0.6281, 0.3153], ["O", "1a", 0.7793, 0.1039, 0.3131], ["O", "1a", 0.7988, 0.1175, 0.6948], ["O", "1a", 0.8498, 0.4024, 0.0132]], "relaxed_in": "r²SCAN+U (U = 2.5 eV on Fe)", "before_relaxation": {"source": "a guess, made by putting other elements into a known structure and scaling its cell", "space_group": "Pmn2_1", "cell": {"a": 7.558, "b": 5.344, "c": 5.342}, "sites": [["Mg", "2a", 0, 0.2136, 0], ["Gd", "2a", 0, 0.7223, 0.4842], ["Fe", "4b", 0.2492, 0.2499, 0.4901], ["O", "2a", 0, 0.2636, 0.5696], ["O", "2a", 0, 0.7667, 0.9191], ["O", "4b", 0.2081, 0.4673, 0.2074], ["O", "4b", 0.2116, 0.9721, 0.2683]]}}, "notes_on_the_results": {"notes": ["DFT reaches this structure both by itself and after a learned potential has taken the relaxation's first steps. No distortion of lower symmetry was looked for, except any that an order of spins or orbitals brings, so the crystal may be unstable against one.", "The crystal's relaxation began in space group Pmn2_1 with 20 atoms in the primitive cell, and didn't keep that symmetry.", "Through its 8 O, Gd1 shares faces with 2 Fe, edges with 3 Mg and 4 Fe, and corners with 4 Gd, 3 Mg and 2 Fe. Through its 8 O, Gd2 shares faces with 2 Fe, edges with 4 Mg and 4 Fe, and corners with 4 Gd, 2 Mg and 2 Fe. Through its 8 O, Mg1 shares faces with 2 Fe, edges with 4 Gd and 4 Fe, and corners with 2 Gd, 3 Mg and 2 Fe. Through its 7 O, Mg2 shares a face with 1 Fe, edges with 3 Gd and 4 Fe, and corners with 3 Gd, 3 Mg and 3 Fe. Through their 6 O, Fe1 and Fe3 each share faces with 1 Gd and 1 Mg, edges with 2 Gd and 2 Mg, and corners with 1 Gd, 1 Mg and 6 Fe (Fe–O–Fe 136 to 148°). Through its 6 O, Fe2 shares faces with 1 Gd and 1 Mg, edges with 2 Gd and 1 Mg, and corners with 1 Gd, 2 Mg and 6 Fe (Fe–O–Fe 136 to 147°). Through its 6 O, Fe4 shares a face with 1 Gd, edges with 2 Gd and 3 Mg, and corners with 1 Gd, 1 Mg and 6 Fe (Fe–O–Fe 137 to 148°).", "The formation energy is relative to ferromagnetic hcp Gd, hcp Mg, Fe's fitted energy and O₂'s fitted energy.", "The magnetic order is undecided, since the runs disagree on how the lowest states rank.", "Against the structure on which the magnetic orders were first compared, the lowest one's relaxation strains the crystal by up to 1.9% and shifts atoms by up to 0.11 Å.", "Occupations of the d shells' natural orbitals, out of 1 for each spin, with U = 2.5 eV on Fe: Fe1, majority 1.00 × 3, 0.98 × 2 and minority 0.29, 0.25, 0.11, 0.10 × 2; Fe3, majority 1.00 × 3, 0.98, 0.97 and minority 0.30, 0.24, 0.11 × 2, 0.10; Fe2, majority 1.00 × 2, 0.99, 0.97, 0.75 and minority 0.38, 0.27, 0.17, 0.16, 0.13; Fe4, majority 1.00 × 3, 0.96, 0.77 and minority 0.36, 0.27, 0.17, 0.15, 0.13.", "The electrons with a U may settle in several states, and this is the lowest that a search found in this cell.", "The band gap is indirect, from the zone-boundary point k = (0.5, 0, −0.5) to a point near k = (0.35, 0.16, −0.01). Both edges of the gap belong to the minority spin. The least direct gap within one spin lies at the zone-boundary point k = (0.5, 0, 0). Here k is in the reciprocal axes of the conventional cell."]}, "run_times": {"relaxation_and_ground_state": ["The learned potential PET-OMat, first guess at the structure, which DFT may not use (20 atoms): 8 s on 4 vCPUs (AMD EPYC).", "r²SCAN+U single point, 13 runs (20 atoms, spin-polarised): from 38 s (96 k-points, light settings) to 73 s (54 k-points) on 4 vCPUs (Intel Xeon), summing to 11 min.", "r²SCAN+U single point, 32 runs (spin-polarised): from 15 s (20 atoms, 96 k-points, light settings) to 3.3 min (20 atoms, 420 k-points) on 16 vCPUs, summing to 28 min.", "r²SCAN+U search for the lowest filling of the orbitals, 5 runs (20 atoms, spin-polarised, light settings): from 2.2 min (18 k-points) to 6.9 min (12 k-points) on 4 vCPUs (Intel Xeon), summing to 16 min.", "r²SCAN+U relaxation, 9 runs (spin-polarised): from 32 s (20 atoms, 72 k-points, 6 steps) to 8.2 min (40 atoms, 96 k-points, 13 steps) on 16 vCPUs (Intel Xeon), summing to 39 min.", "r²SCAN+U single point with band energies, 3 runs (20 atoms, 420 k-points, spin-polarised): from 2.2 min (bands at 15 k-points) to 6.5 min (bands at 307 k-points) on 16 vCPUs (Intel Xeon), summing to 11 min.", "Together these used 22 vCPU-hours."]}}